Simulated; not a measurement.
{"film": "amorphous In–Zn oxide (In:Zn = 1:3)", "defect": "an oxygen vacancy", "method": "Plane-wave PAW DFT in VASP 6.6.1, with the potentials In_d, Ga_d_GW, Zn, O and H, at 450 eV, in a periodic amorphous cell of about 72 metal atoms, made self-consistent at the one k-point (¼, ¼, ¼). Each run begins with a rough one in PBEsol, which in a charged cell gives a BRMIX warning, as it starts from neutral atoms. Every run is a single point at a structure that r²SCAN relaxed in our DFT code, in a cell that a learned potential had quenched. A defect's structure is a minimum from a search about one site. It needn't be the lowest there, nor its charge the stable one. The cell has one defect for about 100 O, and a uniform background cancels any charge. Its O are matched to the perfect film's by the least movement, which also names any vacant site, and a distance from the defect is from the nearest of that site and its H. r²SCAN and LAK are meta-GGAs, and HSE06 is a screened hybrid. A quadrupole coupling, as NMR sees it, is C_Q = eQV_zz/h, where V_zz is the largest principal value in size of the electric field gradient at the nucleus, with the atoms at rest and no spin. η is that tensor's asymmetry, from 0 to 1, and near 1 the sign of C_Q means little. Q is 2.85783 for ²H, −25.58 for ¹⁷O, 772 for ¹¹⁵In, 107 for ⁷¹Ga and 122 for ⁶⁷Zn, in mb (Pyykkö, Mol. Phys. 116, 1328, 2018), the last good to 8%. The cores are frozen, so their polarisation is left out. The atoms described are any H, any hydroxyl's O, the nearest metal to any H on metal and, where electrons are trapped, the nearby metal or pair of metals whose spheres gain most s electrons in r²SCAN. Beside an H, those must also match the metals that hold the electrons in our DFT code. If that leaves no O or no metal, the most changed one is added, which is that within 4 Å whose 1s level the defect moves most, up or down. In, Ga and Zn count as bonded to O within 2.65, 2.35 and 2.5 Å, and to H within 2.45, 2.2 and 2.25, and H to O within 1.3.", "film's_making": "The film is modelled by 7 cubic, periodic and stoichiometric cells of 153 atoms, with no surface and no hydrogen of their own. A learned potential cooled each from a melt, at 30 K/ps from 1,900 to 700 K, at no pressure. Most compositions were cooled more slowly, but those like this one then tend to crystallise. 3 more of this film's cells were dropped for beginning to crystallise. r²SCAN relaxed the cells to zero pressure, though a cube keeps a shear stress of about 1 GPa, and aged them: it put a vacancy (neutral, and +2) or a proton at each O, or a hydride beside each metal atom, relaxed, undid that and relaxed again, and kept any form that was over 0.04 eV lower with no O–O or metal–metal bond. A wider search can still find lower ones. A sputtered or ALD film isn't made so, and its structure may differ.", "known_errors": "Against PySCF's r²SCAN with all electrons in 11 small molecules, the gradients at In, Ga and Zn were on average 10 to 12% too small with the usual potentials, and 2 to 4% with semicore ones, which free the next s and p shells. With either they were about 4% too small at O, and 3% too large at H. In four cells of amorphous InGaZnO₄, semicore potentials raised In's by 10%, Ga's by 9% and Zn's by 4%. No value here is corrected for that. In five defects' cells with the usual potentials, a cutoff of 600 eV or four k-points moved an element's in r²SCAN by under 1% on average. No larger cell was tried, and no second code has repeated a film.", "lab_check": "Against seven measured couplings of Zn, Ga and O in crystalline oxides and hydroxides, r²SCAN's median miss was 20%, which misses our bar of 15%, LAK's 20% and HSE06's 18%. r²SCAN's were 20 to 26% too small at three Ga, 43% at the one Zn, and up to 17% too large at three O. With semicore potentials, which we tried afterwards, its median miss was 18%. We found none at In or H, or in a film.", "series": "Quadrupole couplings: oxygen vacancies in amorphous In–Zn oxide (In:Zn = 1:3)", "cell": {"name": "cell 4, site 120", "atoms_with_no_defect": "In18 Zn54 O81", "side_Å": 12.36, "film's_density_g/cm³": 6.03}, "charge": "+2", "metals_about_the_vacant_site_in_the_perfect_film": "In2Zn2", "atoms_within_4_Å_of_the_defect_or_described_below,_by_their_numbers_in_this_cell,_xyz_in_Å": "the vacant site: 0.00 0.00 0.00; In 6: -0.67 -0.43 -1.94; O 76: 1.33 -0.11 -1.88; Zn 30: 0.51 0.74 2.42; O 75: 0.07 2.30 1.26; Zn 71: -0.74 2.48 -0.52; In 0: 2.58 -0.53 -0.31; O 151: 2.29 0.50 1.48; O 136: -2.42 -1.27 0.88; O 94: -0.80 -2.54 -1.53; O 140: -0.80 1.72 -2.49; Zn 38: -1.11 -2.03 2.16; O 112: -2.72 -0.41 -1.62; Zn 65: -3.19 0.49 0.30; Zn 22: 1.42 1.81 -2.43; O 74: -0.08 -0.88 3.28; O 118: 2.26 -2.54 -0.02; Zn 56: 2.07 2.51 1.13; Zn 67: 0.52 -3.46 -0.41; O 114: 2.45 2.42 -0.76; O 86: -2.71 2.27 -0.55; In 3: -2.81 -2.44 -0.85; O 142: -0.42 -3.61 1.26", "about_this_form": ["The film doesn't go back once this defect is undone, so its changes include a lasting rearrangement."], "nuclei": [{"nucleus": "¹⁷O of atom 76", "is": "the most changed O within 4 Å", "neighbours_(and_how_many_O_each_metal_has)": "Zn at 2.00 Å (5 O), In at 2.03 Å (5 O), In at 2.05 Å (4 O)", "from_the_defect_Å": 2.31, "in_the_perfect_film": "Zn at 2.07 Å (4 O), In at 2.14 Å (6 O), In at 2.18 Å (6 O), In at 2.18 Å (6 O)", "moved_from_there_Å": 0.63, "in_the_perfect_film_in_r²SCAN": {"C_Q_MHz": 3.19, "η": 0.3}, "C_Q_MHz": {"r²SCAN": 2.57, "LAK": 2.32, "HSE06": 2.78}, "η": {"r²SCAN": 0.66, "LAK": 0.65, "HSE06": 0.7}}, {"nucleus": "⁶⁷Zn of atom 71", "is": "the most changed metal within 4 Å", "neighbours": "O at 1.94, 1.97, 1.98 and 2.11 Å; nearest metal Zn at 2.80 Å", "from_the_defect_Å": 2.64, "in_the_perfect_film": "O at 1.88, 1.91 and 1.99 Å; nearest metal Zn at 2.81 Å", "moved_from_there_Å": 1.16, "in_the_perfect_film_in_r²SCAN": {"C_Q_MHz": 48.0, "η": 0.46}, "C_Q_MHz": {"r²SCAN": -14.5, "LAK": -14.8, "HSE06": -15.1}, "η": {"r²SCAN": 0.99, "LAK": 0.97, "HSE06": 0.98}}], "other_atoms_within_4_Å": {"columns": "the atom (and its neighbours), its distance from the defect in Å, C_Q in MHz in the perfect film in r²SCAN, the same here in r²SCAN, LAK and HSE06, and η here in r²SCAN", "rows": ["In 6 (5 O, was 6 O) 2.10 162 -272 -270 -291 0.73", "Zn 30 (4 O) 2.58 18.2 -21.4 -21.5 -22.6 0.41", "O 75 (InZn3) 2.62 2.91 2.61 2.53 2.64 0.12", "In 0 (4 O, was 6 O) 2.65 112 134 132 142 0.27", "O 151 (In2Zn2) 2.77 3.14 3.65 3.47 3.80 0.89", "O 136 (InZn3) 2.87 2.74 -2.08 -1.96 -2.23 0.97", "O 94 (In2Zn2) 3.07 -1.78 1.07 1.08 1.04 0.16", "O 140 (In3Zn2, was In3Zn) 3.13 2.50 -3.15 -3.03 -3.22 0.93", "Zn 38 (4 O) 3.16 11.7 15.3 15.6 15.9 0.94", "O 112 (In3Zn) 3.19 4.00 3.75 3.54 4.00 0.17", "Zn 65 (5 O) 3.24 21.0 23.5 24.0 23.5 0.23", "Zn 22 (5 O, was 4 O) 3.34 18.7 30.4 31.1 30.7 0.46", "O 74 (Zn4) 3.39 4.00 4.16 3.86 4.35 0.16", "O 118 (InZn3) 3.40 -0.57 -2.40 -2.17 -2.61 0.50", "Zn 56 (4 O) 3.44 -31.5 -18.4 -18.8 -19.5 0.86", "Zn 67 (4 O) 3.52 9.2 -8.8 -8.8 -9.2 0.54", "O 114 (Zn4, was InZn3) 3.52 -1.36 -2.49 -2.38 -2.55 0.28", "O 86 (InZn3) 3.58 -3.01 1.63 1.57 1.69 0.31", "In 3 (5 O) 3.82 216 259 256 276 0.65", "O 142 (Zn4) 3.85 2.95 1.84 1.69 1.97 0.79"]}, "run_times": ["r²SCAN ground state, with core levels and field gradients, in VASP, 2 runs (152 to 153 atoms): 417 to 427 s each on 16 vCPUs (AMD EPYC).", "LAK ground state, with core levels and field gradients, in VASP (152 atoms): 783 s on 16 vCPUs (AMD EPYC).", "HSE06 ground state, with core levels and field gradients, in VASP (152 atoms): 3,116 s on 16 vCPUs (AMD EPYC)."]}